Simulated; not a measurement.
{"reaction": "ZrCl3(NiPr2) → ZrCl3(NHiPr) + propene", "what": "Loss of an alkene from NiPr2 in trichloro(diisopropylamido)zirconium, in the gas", "ligands": {"NiPr2": "diisopropylamido", "NHiPr": "isopropylamido"}, "about": "Each species is calculated as one uncharged molecule in vacuum, in its lowest form found, whatever its form in a real solid, liquid or vapour. Molecules are chosen to fill series, and some have never been made.", "series": ["Loss of an alkene from NiPr2 in MCl3(NiPr2), in the gas", "Loss of an alkene from X in ZrCl3X, in the gas", "Loss of an alkene from NiPr2 in Zr(NiPr2)Z3, in the gas"], "method": {"program": "The DFT code, in Gaussian basis sets, with all electrons and scalar relativity (X2C).", "structures": "Shapes, conformers and spins were searched with the learned potential OrbMol-v2. The lowest few of each spin were then relaxed in PBE0-D3(BJ), which also gave the harmonic vibrations. That used x2c-TZVPPall on C and H, and the energies' basis on other atoms.", "energies": "Single points on those structures, each with a search for lower electronic states, in x2c-TZVPPall (quadruple zeta from K on) with added diffuse functions, and with no counterpoise correction. Open shells are unrestricted, and so is a singlet where that lowers it. Each species has the spin that is lowest in ωB97M-V, which is the main method. ωB97M(2) is a double hybrid.", "CCSD(T)": "On restricted Hartree–Fock orbitals, in x2c-TZVPPall, plus MP2's change on going to x2c-QZVPPall with added diffuse functions. Hf to Hg instead have cc-pwCVTZ-PP and cc-pwCVQZ-PP, with core potentials. The valence is correlated, with any shells just under it, and the rest is frozen. It isn't extrapolated to a complete basis.", "thermal_terms": "An ideal gas at 1 bar, of rigid rotors with PBE0-D3(BJ)'s unscaled harmonic vibrations. The entropy of modes under about 100 cm⁻¹ is damped by Grimme's formula. Only one conformer counts, so entropies and free energies of floppy molecules are rough. All the methods share these terms, and the spin–orbit shift.", "charges_and_bond_orders": "Intrinsic charges and spin populations come from the DFT code's own form of intrinsic atomic orbitals, and bond orders are Wiberg–Mayer indices in similar orbitals.", "spin_orbit_coupling": "Its shift is that of self-consistent two-component PBE0, in a triple-zeta basis with spin–orbit core potentials on heavy atoms. A light degenerate radical has its first-order lowering instead, and a free F, Cl or Br atom has its hydride's shift plus that lowering (an atom's from the DFT code's built-in PBE atom)."}, "check_against_measurements": "This kind of step is unchecked, as the check had no such case. On 16 measured enthalpies of reductive elimination (of H2, CH4, SiH4 or a halogen, mostly from groups 13 and 14), ωB97M-V is off by a mean of 11 kJ/mol (3.7%), and passes the marks that were set beforehand.", "check_of_the_search": "Of 139 random reactions that were searched again, with 2.5 times the effort and other random starts, 0 of 263 species and 2 of 32 saddles came out over 4 kJ/mol lower. The largest fall in a barrier was 41 kJ/mol (13%). The reaction enthalpies moved by a mean of 0.1 kJ/mol (0.04%). That leaves out 1 whose repeat hadn't ended.", "products_less_reactants": {"enthalpy_at_298_K_kJ_per_mol": {"ωB97M-V": 80.5, "PBE0-D3(BJ)": 89.7, "r²SCAN-D4": 80.0, "ωB97M(2)": 86.3, "CCSD(T)": 83.2}, "agreement": "The 5 values agree on its sign. They span 10 kJ/mol, or 12% of ωB97M-V's.", "its_parts_kJ_per_mol": {"ωB97M-V electronic energy": 91.4, "spin–orbit shift": 0.0, "PBE0-D3(BJ) zero-point energy": -13.7, "heating to 298 K": 2.9}, "PBE0-D3(BJ)_entropy_at_298_K_J_per_mol_K": 197, "ωB97M-V_Gibbs_energy_at_1_bar_kJ_per_mol": {"298 K": 22, "500 K": -19, "700 K": -59}, "D3(BJ)_dispersion's_part_of_PBE0's_value_kJ_per_mol": 25.5}, "barrier": {"path": "One step, in the reactant's spin, in which a hydrogen moves from the alkyl group's second carbon to the ligand's donor atom, whose bond to that group breaks. No other mechanism was searched, and one may be faster.", "search": "It's the lowest found in 24 tries with the learned potential OrbMol-v2, refined in PBE0-D3(BJ). It was followed downhill to both sides in PBE0-D3(BJ) too.", "check_against_measurements": "This kind of step is unchecked, as the check had no such case. A check on 9 measured activation energies (of β-hydride elimination from alkyls of B, Al and Ga, and of the decay of SiH4, Si2H6 and GeH4) missed its marks, as only 5 gave a saddle in PBE0. With ωB97M-V added for such saddles, 9 of the same cases give one, and ωB97M-V is off by a mean of 10 kJ/mol (6.3%), and most on Si2H6, whose saddle lies under its products. Its changes between like molecules are 83% off, and too few are clear for a verdict.", "from_the_separate_reactants_to_the_saddle_without_tunnelling": {"enthalpy_at_298_K_kJ_per_mol": {"ωB97M-V": 276.4, "PBE0-D3(BJ)": 267.9, "r²SCAN-D4": 248.7, "ωB97M(2)": 274.7, "CCSD(T)": 278.1}, "agreement": "The 5 values agree on its sign. They span 29 kJ/mol, or 11% of ωB97M-V's.", "its_parts_kJ_per_mol": {"ωB97M-V electronic energy": 296.9, "spin–orbit shift": 0.0, "PBE0-D3(BJ) zero-point energy": -22.3, "heating to 298 K": 1.8}, "PBE0-D3(BJ)_entropy_at_298_K_J_per_mol_K": 19, "ωB97M-V_Gibbs_energy_at_1_bar_kJ_per_mol": {"298 K": 271, "500 K": 267, "700 K": 264}, "D3(BJ)_dispersion's_part_of_PBE0's_value_kJ_per_mol": 0.6}, "saddle_in_PBE0-D3(BJ)": {"imaginary_wavenumber_cm⁻¹": 1121, "breaking": [{"bond": "C–H", "length_Å": 1.211, "order": 0.58}, {"bond": "N–C", "length_Å": 2.574, "order": 0.2}], "forming": [{"bond": "N–H", "length_Å": 1.686, "order": 0.17}], "moving_hydrogen's_intrinsic_charge_e": 0.29, "centre's_intrinsic_charge_e": 1.2, "atoms_Å": "Zr 0.000 0.000 0.000; Cl -1.573 -1.766 0.205; Cl 2.260 -0.744 -0.270; Cl -0.454 1.638 -1.693; C -1.542 1.067 3.454; C -0.078 1.089 3.028; C 0.711 -0.014 3.723; N 0.027 0.979 1.604; C 1.796 2.711 0.903; C 2.799 2.434 1.927; C 0.720 3.603 1.020; H -1.631 1.175 4.537; H -2.095 1.877 2.976; H -2.000 0.122 3.157; H 0.335 2.063 3.353; H 0.269 -0.985 3.489; H 1.749 -0.029 3.388; H 0.697 0.117 4.807; H 1.938 2.222 -0.057; H 3.139 1.401 1.883; H 3.664 3.067 1.674; H 2.472 2.710 2.928; H 0.041 2.617 1.206; H 0.681 4.240 1.896; H 0.316 4.008 0.096"}}, "rates": {"method": "Transition-state theory for this one path, with no tunnelling or recrossing. It's capped where the step or its reverse would outrun the collisions of hard spheres 5 Å across. It's the forward rate alone, in the high-pressure limit, so a small molecule at a reactor's pressure can be far slower, and a surface far faster. The rates aren't checked against measurements, and an error of 10 kJ/mol changes one 8-fold at 300 °C. The methods share their entropies, whose error can be tenfold too, and isn't in the spread.", "200 °C": {"log10_of_the_rate_per_s": {"ωB97M-V": -16.6, "PBE0-D3(BJ)": -15.6, "r²SCAN-D4": -13.5, "ωB97M(2)": -16.4, "CCSD(T)": -16.8}, "spread_across_methods_in_powers_of_ten": 3.3, "in_ωB97M-V": {"set_by": "the saddle", "ΔH_kJ_per_mol": 277, "log10_of_the_prefactor_of_exp(−ΔH/RT)_per_s": 14.0}}, "300 °C": {"log10_of_the_rate_per_s": {"ωB97M-V": -11.2, "PBE0-D3(BJ)": -10.4, "r²SCAN-D4": -8.7, "ωB97M(2)": -11.0, "CCSD(T)": -11.4}, "spread_across_methods_in_powers_of_ten": 2.7, "in_ωB97M-V": {"set_by": "the saddle", "ΔH_kJ_per_mol": 278, "log10_of_the_prefactor_of_exp(−ΔH/RT)_per_s": 14.1}}, "400 °C": {"log10_of_the_rate_per_s": {"ωB97M-V": -7.4, "PBE0-D3(BJ)": -6.7, "r²SCAN-D4": -5.2, "ωB97M(2)": -7.3, "CCSD(T)": -7.5}, "spread_across_methods_in_powers_of_ten": 2.3, "in_ωB97M-V": {"set_by": "the saddle", "ΔH_kJ_per_mol": 278, "log10_of_the_prefactor_of_exp(−ΔH/RT)_per_s": 14.2}}}, "species": [{"species": "ZrCl3(NiPr2)", "name": "trichloro(diisopropylamido)zirconium", "formula": "C6H14Cl3NZr", "spin": "singlet", "starts_relaxed": {"by the learned potential": 32, "by DFT, until clearly higher": 1}, "in_PBE0-D3(BJ)": {"bonds_to_the_centre": [{"ligand": "Cl", "count": 1, "distances_Å": {"Zr–Cl": 2.345}, "bond_order": 1.0, "relaxed_force_constant_N_per_m": 225, "ligand's_intrinsic_charge_e": -0.36}, {"ligand": "Cl", "count": 2, "distances_Å": {"Zr–Cl": 2.361}, "bond_order": 0.93, "relaxed_force_constant_N_per_m": 214, "ligand's_intrinsic_charge_e": -0.4}, {"ligand": "NiPr2", "count": 1, "distances_Å": {"Zr–N": 1.967}, "bond_order": 1.16, "relaxed_force_constant_N_per_m": 367, "ligand's_intrinsic_charge_e": -0.12}], "angles_degrees": {"Cl–Zr–Cl": [111], "Cl–Zr–N": [107, 108]}, "centre's_charge_e": {"intrinsic": 1.27, "Bader": 2.35}, "dipole_moment_D": 4.34, "highest_filled_level_eV": -7.25, "orbital_gap_eV": 5.4, "zero_point_energy_kJ_per_mol": 520.9, "entropy_at_298_K_J_per_mol_K": 535, "strongest_harmonic_infrared_bands_[cm⁻¹,km/mol]": [[402, 203], [1213, 52], [1229, 87], [3053, 51], [3134, 75]], "atoms_Å": "Zr 0.000 0.000 0.000; Cl -1.305 -1.863 0.569; Cl 2.163 -0.640 -0.696; Cl -1.065 1.331 -1.633; C -1.740 1.125 3.114; C -0.224 1.063 3.012; C 0.334 -0.165 3.716; N 0.205 1.102 1.617; C 1.022 2.238 1.180; C 2.375 2.279 1.874; C 0.272 3.559 1.268; H -2.054 1.146 4.160; H -2.129 2.014 2.617; H -2.191 0.246 2.646; H 0.185 1.951 3.506; H -0.061 -1.077 3.263; H 1.422 -0.193 3.647; H 0.053 -0.164 4.770; H 1.236 2.079 0.101; H 2.910 1.340 1.729; H 2.985 3.090 1.473; H 2.257 2.451 2.946; H 0.036 3.801 2.306; H 0.882 4.371 0.868; H -0.657 3.512 0.701"}}, {"species": "ZrCl3(NHiPr)", "name": "trichloro(isopropylamido)zirconium", "formula": "C3H8Cl3NZr", "spin": "singlet", "starts_relaxed": {"by the learned potential": 24, "by DFT, until clearly higher": 2}, "in_PBE0-D3(BJ)": {"bonds_to_the_centre": [{"ligand": "Cl", "count": 1, "distances_Å": {"Zr–Cl": 2.338}, "bond_order": 1.02, "relaxed_force_constant_N_per_m": 231, "ligand's_intrinsic_charge_e": -0.36}, {"ligand": "Cl", "count": 2, "distances_Å": {"Zr–Cl": 2.351}, "bond_order": 0.96, "relaxed_force_constant_N_per_m": 221, "ligand's_intrinsic_charge_e": -0.39}, {"ligand": "NHiPr", "count": 1, "distances_Å": {"Zr–N": 1.972}, "bond_order": 1.18, "relaxed_force_constant_N_per_m": 358, "ligand's_intrinsic_charge_e": -0.18}], "angles_degrees": {"Cl–Zr–Cl": [109, 113], "Cl–Zr–N": [106, 108]}, "centre's_charge_e": {"intrinsic": 1.31, "Bader": 2.38}, "dipole_moment_D": 3.53, "highest_filled_level_eV": -7.76, "orbital_gap_eV": 5.73, "zero_point_energy_kJ_per_mol": 297.8, "entropy_at_298_K_J_per_mol_K": 468, "strongest_harmonic_infrared_bands_[cm⁻¹,km/mol]": [[404, 97], [415, 96], [536, 88], [674, 61], [1085, 83]], "atoms_Å": "Zr 0.000 0.000 0.000; Cl -0.805 1.002 -1.953; Cl 0.342 1.523 1.758; Cl 1.969 -1.242 -0.328; C -1.072 -3.538 1.539; C -1.123 -2.049 1.843; C -2.143 -1.710 2.916; N -1.367 -1.276 0.627; H -0.313 -3.752 0.786; H -0.842 -4.110 2.440; H -2.039 -3.879 1.161; H -0.132 -1.750 2.217; H -1.931 -2.251 3.840; H -3.148 -1.989 2.586; H -2.137 -0.641 3.131; H -2.264 -1.484 0.203"}}, {"species": "propene", "name": "propene", "formula": "C3H6", "smiles": "C=CC", "spin": "singlet"}], "run_times": ["search over shapes, conformers and spins, with the learned potential OrbMol-v2, 3 runs (9 to 25 atoms): 18 to 203 s each on 4 vCPUs (AMD EPYC).", "PBE0-D3(BJ) relaxations and vibrations, in the DFT code (25 atoms): 339 s on 16 vCPUs (AMD EPYC).", "single points in four functionals, with PBE0's charges and bond orders, in the DFT code, 2 runs (25 atoms): 138 to 174 s each on 16 vCPUs (AMD EPYC).", "PBE0-D3(BJ) relaxations and vibrations, in the DFT code (16 atoms): 353 s on 8 vCPUs (AMD EPYC).", "single points in four functionals, with PBE0's charges and bond orders, in the DFT code (16 atoms): 140 s on 8 vCPUs (AMD EPYC).", "PBE0-D3(BJ) relaxations and vibrations, in the DFT code (9 atoms): 12 s on 4 vCPUs (AMD EPYC).", "single points in four functionals, with PBE0's charges and bond orders, in the DFT code (9 atoms): 27 s on 4 vCPUs (AMD EPYC).", "PBE0 single points without and with spin–orbit coupling, in the DFT code, 3 runs (16 to 25 atoms): 21 to 55 s each on 8 vCPUs (AMD EPYC).", "CCSD(T) in a triple-zeta basis, and MP2 in a quadruple-zeta one, in the DFT code, 2 runs (25 atoms): 43 to 49 s each on one H200.", "CCSD(T) in a triple-zeta basis, and MP2 in a quadruple-zeta one, in the DFT code (16 atoms): 448 s on 16 vCPUs (AMD EPYC).", "PBE0 single points without and with spin–orbit coupling, in the DFT code (9 atoms): 4 s on 4 vCPUs (AMD EPYC).", "CCSD(T) in a triple-zeta basis, and MP2 in a quadruple-zeta one, in the DFT code (9 atoms): 7 s on 8 vCPUs (AMD EPYC).", "search for the saddle point, with the learned potential OrbMol-v2 (25 atoms): 583 s on 4 vCPUs (AMD EPYC).", "PBE0-D3(BJ) saddle search and vibrations, in the DFT code (25 atoms): 908 s on 16 vCPUs (Intel Xeon)."]}